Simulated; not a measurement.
{"formula": "CsTmZnTe3", "space_group": "Cmcm", "property": "formation and cohesive energy", "units": {"formation energy": "eV per atom"}, "notes": ["The measured volume is a single paper's, mostly at room temperature, and other papers' can differ from it by 1 or 2%.", "These energies are for 0 K, without zero-point motion, and without spin–orbit coupling unless their method names it.", "The starting structure is a measured one from the Crystallography Open Database, with 12 atoms in the primitive cell.", "Our PAW files hold the 4f electrons of Tm in the core, as those of a trivalent ion, so its 4f moments and levels are left out unless a method treats that shell by name.", "A method without structure_from relaxed the crystal itself. Its time sums all of its runs on this crystal, with any search of magnetic orders. A method with structure_from starts from that ground state, whose runs its time leaves out, and so does one with relaxed_again_from, which then relaxes the crystal by its own method. Runs on elements and free atoms, which many crystals share, are mostly left out too. Machines differ, so like runs' times can differ severalfold. K-points are counted before symmetry."], "calculated": {"the local density approximation": [{"method": "LDA", "program": "our DFT code", "notes": ["Its PAW files were made for PBE, and in tests two programs' LDA formation energies typically differed by 0.01 eV per atom, and by 0.02 in oxides."], "values": {"formation energy": -1.079}, "volume_above_measured_percent": -6.3, "vCPU_hours": 0.16, "longest_run": "Our DFT code, LDA relaxation (12 atoms, 24 k-points, 9 steps): 67 s on 4 vCPUs (Intel Xeon)"}], "GGAs": [{"method": "AM05", "program": "VASP 6.6.1", "values": {"formation energy": -1.053}, "volume_above_measured_percent": 2.0}, {"method": "BLYP", "program": "our DFT code", "values": {"formation energy": -1.159}, "volume_above_measured_percent": 15.3, "vCPU_hours": 0.31, "longest_run": "Our DFT code, BLYP relaxation (12 atoms, 24 k-points, 12 steps): 2.0 min on 4 vCPUs (Intel Xeon)"}, {"method": "PBE", "program": "VASP 6.6.1", "values": {"formation energy": -1.09}, "volume_above_measured_percent": 6.3}, {"method": "PBE", "program": "our DFT code", "values": {"formation energy": -1.093}, "volume_above_measured_percent": 6.2, "vCPU_hours": 0.22, "longest_run": "Our DFT code, PBE relaxation (12 atoms, 24 k-points, 10 steps): 82 s on 4 vCPUs (Intel Xeon)"}, {"method": "PBEsol", "program": "our DFT code", "values": {"formation energy": -1.067}, "volume_above_measured_percent": -1.4, "vCPU_hours": 0.21, "longest_run": "Our DFT code, PBEsol relaxation (12 atoms, 24 k-points, 12 steps): 1.7 min on 4 vCPUs (Intel Xeon)"}, {"method": "PBEsol", "program": "VASP 6.6.1", "values": {"formation energy": -1.062}, "volume_above_measured_percent": -1.2}, {"method": "revPBE", "program": "our DFT code", "values": {"formation energy": -1.106}, "volume_above_measured_percent": 12.0, "vCPU_hours": 0.25, "longest_run": "Our DFT code, revPBE relaxation (12 atoms, 24 k-points, 13 steps): 1.9 min on 4 vCPUs (Intel Xeon)"}, {"method": "RPBE", "program": "our DFT code", "values": {"formation energy": -1.098}, "volume_above_measured_percent": 13.7, "vCPU_hours": 0.25, "longest_run": "Our DFT code, RPBE relaxation (12 atoms, 24 k-points, 12 steps): 1.8 min on 4 vCPUs (Intel Xeon)"}], "GGAs with dispersion forces": [{"method": "BEEF-vdW", "program": "VASP 6.6.1", "values": {"formation energy": -1.1}, "volume_above_measured_percent": 8.1}, {"method": "optB86b-vdW", "program": "VASP 6.6.1", "values": {"formation energy": -1.103}, "volume_above_measured_percent": -0.2}, {"method": "optB88-vdW", "program": "VASP 6.6.1", "values": {"formation energy": -1.137}, "volume_above_measured_percent": 1.7}, {"method": "PBE+D3", "program": "our DFT code", "values": {"formation energy": -1.062}, "volume_above_measured_percent": -1.1, "vCPU_hours": 0.21, "longest_run": "Our DFT code, PBE+D3 relaxation (12 atoms, 24 k-points, 12 steps): 1.7 min on 4 vCPUs (Intel Xeon)"}, {"method": "rev-vdW-DF2", "program": "VASP 6.6.1", "values": {"formation energy": -1.092}, "volume_above_measured_percent": 0.3}, {"method": "revPBE+D3", "program": "our DFT code", "values": {"formation energy": -1.029}, "volume_above_measured_percent": -1.9, "vCPU_hours": 0.21, "longest_run": "Our DFT code, revPBE+D3 relaxation (12 atoms, 24 k-points, 11 steps): 1.7 min on 4 vCPUs (Intel Xeon)"}, {"method": "rVV10", "program": "VASP 6.6.1", "values": {"formation energy": -1.067}, "volume_above_measured_percent": 3.1}, {"method": "vdW-DF-cx", "program": "VASP 6.6.1", "values": {"formation energy": -1.086}, "volume_above_measured_percent": -1.5}, {"method": "vdW-DF2", "program": "VASP 6.6.1", "values": {"formation energy": -1.132}, "volume_above_measured_percent": 12.2}, {"method": "vdW-DF3-opt2", "program": "VASP 6.6.1", "values": {"formation energy": -1.089}, "volume_above_measured_percent": -0.7}], "meta-GGAs": [{"method": "LAK", "program": "VASP 6.6.1", "values": {"formation energy": -1.215}, "volume_above_measured_percent": 7.9}, {"method": "MS2", "program": "VASP 6.6.1", "values": {"formation energy": -1.114}, "volume_above_measured_percent": 2.1}, {"method": "revTPSS", "program": "VASP 6.6.1", "notes": ["In our tests this functional took one or more elements, which it isn't run on, to energies that seem too low by over 0.1 eV per atom. A compound could do the same."], "values": {"formation energy": -1.108}, "volume_above_measured_percent": 2.5}, {"method": "r²SCAN", "program": "our DFT code", "values": {}, "volume_above_measured_percent": 3.8}, {"method": "r²SCAN", "program": "VASP 6.6.1", "values": {}, "volume_above_measured_percent": 3.8}, {"method": "r²SCAN+D3", "program": "our DFT code", "values": {"formation energy": -1.286}, "volume_above_measured_percent": 0.5, "vCPU_hours": 0.19, "longest_run": "Our DFT code, r²SCAN+D3 relaxation (12 atoms, 24 k-points, 7 steps): 29 s on 4 vCPUs (Intel Xeon)"}, {"method": "r²SCAN+D4", "program": "our DFT code", "values": {"formation energy": -1.285}, "volume_above_measured_percent": 1.8, "vCPU_hours": 0.21, "longest_run": "Our DFT code, r²SCAN+D4 relaxation (12 atoms, 24 k-points, 7 steps): 29 s on 4 vCPUs (Intel Xeon)"}, {"method": "r²SCAN+rVV10", "program": "our DFT code", "values": {}, "volume_above_measured_percent": 0.1}, {"method": "SCAN", "program": "VASP 6.6.1", "values": {"formation energy": -1.2}, "volume_above_measured_percent": 2.6}, {"method": "r²SCAN+rVV10, corrected for spin–orbit coupling", "program": "our DFT code", "structure_from": "r²SCAN+rVV10", "spin_orbit_shift_from": {}, "values": {}}, {"method": "r²SCAN, corrected for spin–orbit coupling", "program": "our DFT code", "structure_from": "r²SCAN", "spin_orbit_shift_from": {}, "values": {}}], "hybrid functionals": [{"method": "B3LYP", "program": "our DFT code", "values": {"formation energy": -1.32}, "volume_above_measured_percent": 11.8, "vCPU_hours": 4.5, "longest_run": "Our DFT code, B3LYP relaxation (12 atoms, 20 k-points, 10 steps): 15 min on 16 vCPUs (Intel Xeon)"}, {"method": "HSE06", "program": "our DFT code", "values": {"formation energy": -1.277}, "volume_above_measured_percent": 4.8, "vCPU_hours": 3.0, "longest_run": "Our DFT code, HSE06 relaxation (12 atoms, 20 k-points, 6 steps): 6.8 min on 16 vCPUs (AMD EPYC)"}, {"method": "HSE06+D3", "program": "our DFT code", "values": {}, "volume_above_measured_percent": -5.0, "vCPU_hours": 4.3, "longest_run": "Our DFT code, HSE06+D3 relaxation (12 atoms, 20 k-points, 6 steps): 14 min on 16 vCPUs (Intel Xeon)"}, {"method": "HSEsol", "program": "our DFT code", "values": {"formation energy": -1.268}, "volume_above_measured_percent": -0.4, "vCPU_hours": 3.1, "longest_run": "Our DFT code, HSEsol relaxation (12 atoms, 20 k-points, 7 steps): 9.2 min on 16 vCPUs (Intel Xeon)"}, {"method": "PBE0", "program": "our DFT code", "values": {}, "volume_above_measured_percent": 4.6, "vCPU_hours": 3.8, "longest_run": "Our DFT code, PBE0 relaxation (12 atoms, 20 k-points, 6 steps): 7.6 min on 16 vCPUs (Intel Xeon)"}, {"method": "r²SCAN0", "program": "our DFT code", "values": {"formation energy": -1.416}, "volume_above_measured_percent": 3.3, "vCPU_hours": 3.0, "longest_run": "Our DFT code, r²SCAN0 relaxation (12 atoms, 20 k-points, 6 steps): 9.1 min on 16 vCPUs (Intel Xeon)"}, {"method": "r²SCANh", "program": "our DFT code", "values": {"formation energy": -1.348}, "volume_above_measured_percent": 3.7, "vCPU_hours": 2.0, "longest_run": "Our DFT code, r²SCANh relaxation (12 atoms, 20 k-points, 4 steps): 4.8 min on 16 vCPUs (AMD EPYC)"}, {"method": "HSE06, corrected for spin–orbit coupling", "program": "our DFT code", "structure_from": "HSE06", "spin_orbit_shift_from": {"formation energy": "r²SCAN+SOC in VASP"}, "values": {"formation energy": -1.264}}]}, "without_a_value": [{"methods": ["HSE06 in VASP"], "why": "Our set-up doesn't run it."}, {"methods": ["r²SCAN in ABINIT"], "why": "Our set-up doesn't run it."}, {"methods": ["r²SCAN-L in VASP"], "why": "Our set-up doesn't run it."}, {"methods": ["OFR2 in VASP"], "why": "Our set-up doesn't run it."}], "notes_on_the_results": {"notes_on_several_methods": [{"methods": ["r²SCAN", "r²SCAN+rVV10", "r²SCAN+rVV10, corrected for spin–orbit coupling", "r²SCAN, corrected for spin–orbit coupling"]}]}}